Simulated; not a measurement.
{"formula": "K6CdTe4", "space_group": "P6_3mc", "property": "phonon spectrum", "method": {"name": "harmonic phonons by finite displacements in r²SCAN+rVV10", "program": "The DFT code for the forces and phonopy 4.13 for the interpolation, with our own scripts for the force constants and sums", "known_error": "In our tests of r²SCAN on insulators without moments, the highest optical frequency at Γ, without any longitudinal shift, was typically 1.3% from the measured one (91 crystals) and the entropy at 298 K 1.2% (62), with nine in ten within about 6 and 4%, but one soft polar mode was 30% too low."}, "notes": ["The force constants are from frozen waves at 4 distinct wavevectors, on a superlattice that is at least 16 Å across.", "The LO–TO splitting is from Born charges and ε∞ found by perturbation theory with r²SCAN.", "The optical frequencies at Γ are without the shift of the longitudinal modes.", "The sums over the modes are given whether or not the crystal survives to each temperature, and leave out anharmonicity and thermal expansion.", "An instability between the calculated wavevectors could be missed, as could a weak one to a uniform strain.", "The Debye temperature is that of a Debye spectrum with the same mean frequency, and can lie far from the usual one, which rests on the sound waves.", "The dispersion's lines are in the reciprocal axes of the conventional cell, and run from Γ up to the wave that doubles the primitive cell. A point with * is interpolated, which is least sure for the lowest branches, and can make a real mode imaginary. At ζ = 0 the longitudinal modes have their shift for that direction.", "The values leave out spin–orbit coupling.", "The remaining notes are on the crystal's structure and ground state.", "The gap in r²SCAN+rVV10 is typically 20 to 30% too narrow, by our tests.", "With spin–orbit coupling a gap in r²SCAN+rVV10 is usually too narrow, so it needn't be nearer the real one than the gap without."], "caution": "The crystal's structure or ground state is in some doubt; see the notes after the results.", "values": {"has_imaginary_modes": false, "highest_frequency_cm-1": 166, "optical_frequencies_at_gamma_cm-1": [38, 38, 43, 46, 46, 49, 49, 50, 55, 55, 57, 57, 57, 64, 66, 71, 71, 74, 74, 78, 78, 78, 82, 82, 83, 93, 93, 93, 93, 93, 94, 97, 99, 99, 101, 103, 103, 104, 106, 106, 110, 110, 111, 111, 119, 119, 119, 119, 122, 124, 128, 128, 130, 131, 142, 144, 144, 144, 148, 148, 151, 153, 153], "highest_longitudinal_frequency_at_gamma_cm-1": 166, "frequencies_at_zone_boundary_cm-1": {"M": [22, 23, 32, 32, 43, 45, 46, 49, 49, 50, 54, 56, 56, 58, 62, 63, 64, 65, 68, 69, 70, 70, 77, 77, 79, 80, 80, 81, 88, 90, 93, 93, 94, 96, 96, 97, 101, 103, 103, 105, 105, 106, 107, 110, 111, 111, 114, 116, 117, 119, 122, 124, 124, 127, 129, 134, 135, 137, 138, 147, 148, 150, 152, 153, 156, 162], "A": [23, 23, 23, 23, 35, 35, 37, 37, 37, 37, 52, 52, 52, 52, 54, 54, 58, 58, 75, 75, 75, 75, 84, 84, 86, 86, 86, 86, 93, 93, 95, 95, 97, 97, 97, 97, 103, 103, 103, 103, 110, 110, 110, 110, 113, 113, 113, 113, 117, 117, 120, 120, 130, 130, 139, 139, 139, 139, 142, 142, 148, 148, 150, 150, 150, 150], "L": [26, 26, 26, 26, 28, 28, 37, 37, 47, 47, 51, 51, 57, 57, 62, 62, 64, 64, 69, 69, 72, 72, 82, 82, 84, 84, 84, 84, 91, 91, 93, 93, 97, 97, 99, 99, 104, 104, 105, 105, 108, 108, 109, 109, 112, 112, 113, 113, 116, 116, 118, 118, 124, 124, 135, 135, 139, 139, 145, 145, 147, 147, 151, 151, 157, 157]}, "dispersion_cm-1": {"(ζ, 0, 0)": {"ζ = 0": [0, 0, 0, 38, 38, 43, 46, 46, 49, 49, 50, 55, 55, 57, 57, 57, 64, 66, 71, 71, 74, 74, 78, 78, 78, 82, 82, 83, 93, 93, 93, 93, 94, 96, 97, 99, 99, 101, 103, 103, 104, 106, 106, 110, 110, 111, 119, 119, 119, 119, 122, 124, 126, 128, 128, 130, 131, 142, 144, 144, 148, 148, 149, 151, 153, 166], "ζ = 1/4*": [14, 14, 26, 36, 38, 42, 45, 48, 49, 50, 51, 54, 56, 58, 59, 62, 64, 66, 70, 70, 72, 72, 77, 78, 79, 81, 82, 83, 91, 91, 93, 93, 94, 94, 96, 98, 101, 101, 103, 104, 105, 106, 107, 107, 110, 113, 115, 117, 118, 119, 123, 124, 125, 128, 130, 130, 132, 140, 142, 146, 147, 150, 152, 152, 152, 164], "ζ = 1/2": [22, 23, 32, 32, 43, 45, 46, 49, 49, 50, 54, 56, 56, 58, 62, 63, 64, 65, 68, 69, 70, 70, 77, 77, 79, 80, 80, 81, 88, 90, 93, 93, 94, 96, 96, 97, 101, 103, 103, 105, 105, 106, 107, 110, 111, 111, 114, 116, 117, 119, 122, 124, 124, 127, 129, 134, 135, 137, 138, 147, 148, 150, 152, 153, 156, 162]}, "(ζ, ζ, 0)": {"ζ = 0": [0, 0, 0, 38, 38, 43, 46, 46, 49, 49, 50, 55, 55, 57, 57, 57, 64, 66, 71, 71, 74, 74, 78, 78, 78, 82, 82, 83, 93, 93, 93, 93, 94, 96, 97, 99, 99, 101, 103, 103, 104, 106, 106, 110, 110, 111, 119, 119, 119, 119, 122, 124, 126, 128, 128, 130, 131, 142, 144, 144, 148, 148, 149, 151, 153, 166], "ζ = 1/3*": [27, 27, 32, 34, 34, 44, 46, 51, 51, 53, 53, 55, 57, 59, 63, 63, 66, 66, 67, 67, 67, 69, 77, 77, 78, 78, 80, 82, 89, 89, 90, 93, 93, 94, 99, 99, 100, 103, 103, 105, 105, 108, 108, 109, 110, 113, 113, 114, 118, 121, 123, 123, 124, 124, 131, 131, 135, 138, 138, 145, 148, 152, 152, 153, 159, 159], "ζ = 1/2": [22, 23, 32, 32, 43, 45, 46, 49, 49, 50, 54, 56, 56, 58, 62, 63, 64, 65, 68, 69, 70, 70, 77, 77, 79, 80, 80, 81, 88, 90, 93, 93, 94, 96, 96, 97, 101, 103, 103, 105, 105, 106, 107, 110, 111, 111, 114, 116, 117, 119, 122, 124, 124, 127, 129, 134, 135, 137, 138, 147, 148, 150, 152, 153, 156, 162]}, "(0, 0, ζ)": {"ζ = 0": [0, 0, 0, 38, 38, 43, 46, 46, 49, 49, 50, 55, 55, 57, 57, 57, 65, 66, 71, 71, 74, 74, 78, 78, 82, 82, 82, 83, 93, 93, 93, 93, 93, 94, 97, 99, 99, 102, 103, 103, 104, 106, 106, 110, 111, 111, 119, 119, 119, 119, 120, 124, 127, 128, 128, 130, 142, 144, 144, 144, 147, 148, 148, 151, 153, 153], "ζ = 1/4*": [14, 14, 21, 37, 37, 39, 39, 41, 42, 42, 48, 48, 52, 56, 57, 57, 61, 63, 74, 74, 75, 75, 80, 80, 80, 84, 86, 86, 93, 94, 95, 95, 96, 96, 97, 99, 99, 99, 103, 103, 108, 108, 110, 110, 110, 114, 115, 115, 117, 117, 120, 120, 127, 134, 134, 134, 140, 143, 143, 145, 146, 149, 149, 150, 152, 152], "ζ = 1/2": [23, 23, 23, 23, 35, 35, 37, 37, 37, 37, 52, 52, 52, 52, 54, 54, 58, 58, 75, 75, 75, 75, 84, 84, 86, 86, 86, 86, 93, 93, 95, 95, 97, 97, 97, 97, 103, 103, 103, 103, 110, 110, 110, 110, 113, 113, 113, 113, 117, 117, 120, 120, 130, 130, 139, 139, 139, 139, 142, 142, 148, 148, 150, 150, 150, 150]}}, "density_of_states": {"bin_width_cm-1": 10, "percent_of_modes": [0, 1, 4, 5, 6, 7, 6, 7, 7, 11, 11, 11, 5, 6, 5, 6, 1]}, "mean_frequency_cm-1": 93, "mean_frequency_by_element_cm-1": {"K": 103, "Cd": 94, "Te": 77}, "debye_temperature_of_the_mean_frequency_K": 178, "widest_gap_cm-1": 0, "zero_point_energy_meV_per_atom": 17.2, "vibrational_free_energy_meV_per_atom": {"50 K": 15, "100 K": 7, "200 K": -25, "298 K": -69, "600 K": -249, "1000 K": -548}, "vibrational_entropy_J_per_K_mol_atoms": {"50 K": 9.7, "100 K": 22.4, "200 K": 38.2, "298 K": 47.9, "600 K": 65.1, "1000 K": 77.8}, "isochoric_heat_capacity_J_per_K_mol_atoms": {"50 K": 14.4, "100 K": 21.2, "200 K": 23.9, "298 K": 24.5, "600 K": 24.8, "1000 K": 24.9}, "isochoric_specific_heat_at_298_K_J_per_g_K": 0.314, "mean_on_site_force_constant_N_per_m": {"K": 27, "Cd": 71, "Te": 55}, "rms_displacement_along_one_axis_at_298_K_Å": {"K": 0.187, "Cd": 0.15, "Te": 0.157}, "rms_displacement_along_one_axis_at_0_K_Å": {"K": 0.071, "Cd": 0.047, "Te": 0.048}, "rms_displacement_by_axis_at_298_K_Å": {"K": {"c": 0.209, "perpendicular to c": 0.175}, "Cd": {"c": 0.17, "perpendicular to c": 0.138}, "Te": {"c": 0.178, "perpendicular to c": 0.145}}}, "structure": {"cell": {"a": 11.068, "c": 8.156}, "sites": [["K", "6c", 0.1499, 0.8501, 0], ["K", "6c", 0.4788, 0.5212, 0.3098], ["Cd", "2b", "1/3", "2/3", 0.6856], ["Te", "2b", "1/3", "2/3", 0.0381], ["Te", "6c", 0.1906, 0.8094, 0.5815]], "relaxed_in": "r²SCAN+rVV10", "starting_structure": "a calculated one from the Materials Project"}, "ground_state": {"method": "r²SCAN+rVV10", "program": "dft", "energy_above_hull_meV_per_atom": 0, "magnetic_order": "none"}, "notes_on_the_results": {"notes": ["The zone's boundary is listed only where a wave doubles the cell. The softest mode there has 60% of its kinetic energy on Te, 23% on K and 17% on Cd, and moves the atoms mostly perpendicular to c.", "The spectrum has no gap wider than 6 cm⁻¹.", "The remaining notes are on the crystal's structure and ground state.", "The ground state's band edges weren't searched for again with spin–orbit coupling, so its gap with that may be too wide."]}, "run_times": {"this_property": ["r²SCAN+rVV10 single point (22 atoms, 48 k-points): 66 s on 4 vCPUs (AMD EPYC).", "r²SCAN+rVV10 single point, 62 runs: from 31 s (22 atoms, 48 k-points) to 1.7 min (44 atoms, 24 k-points) on 16 vCPUs, summing to 69 min.", "r²SCAN DFPT permittivity and Born charges with their ground state (22 atoms, 36 k-points, further k-points of its own for the field's response): 6 s on one H100 GPU.", "phonopy, phonon spectrum and thermal properties from given force constants (22 atoms): 3 s on 4 vCPUs (AMD EPYC).", "phonopy, phonon density of states from given force constants (22 atoms): 2 s on 4 vCPUs (AMD EPYC).", "phonopy, phonon dispersion from given force constants (22 atoms): 1 s on 4 vCPUs (AMD EPYC).", "Together these used 18 vCPU-hours and 6 s of an H100."]}}